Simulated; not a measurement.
{"formula": "CsNbN2", "space_group": "Fd-3m", "property": "surface energy and band edges", "of": {"face": "(1 1 0)", "termination": "half a plane of N, with CsNbN at 1.57 Å beneath it as cut"}, "method": {"name": "r²SCAN on a slab, with HSE06 for the band edges that are marked so", "program": "dft", "known_error": "In our tests on ten faces, ionisation energies were on average 0.4 eV off in HSE06 and 0.8 in r²SCAN, and up to 1.1 and 1.7 too low (MgO), and seven faces' affinities 0.3 and 0.4 eV off on average, and up to 0.9 and 1.2; the surface energy is untested."}, "notes": ["The band edges are the crystal's own, and leave out the face's states in the gap.", "The cut leaves half of one plane on each side, and a face that ends in a whole plane can have very different values.", "The cut breaks 25.0 Cs–N (3.69 Å) and 3.6 Nb–N (1.93 Å) bonds per nm², for the two new faces together.", "The slab is bare and stoichiometric. A learned potential (PET-OMat) chose its cut and starting positions, from which r²SCAN relaxed it, with its middle held. A reconstruction may have been missed.", "The remaining notes are on the crystal's structure and ground state.", "A real form can lie above another if it is made at high pressure or temperature. DFT can also misrank two forms, as r²SCAN puts rutile above anatase, and hcp Co above bcc.", "The gap in r²SCAN is typically 20 to 30% too narrow, by our tests."], "caution": "Some of these results are doubtful; see the notes after them.", "values": {"surface_energy_J_per_m2": 1.27, "ionisation_energy_eV": 2.72, "electron_affinity_eV": 0.71, "ionisation_energy_hse06_eV": 3.09, "electron_affinity_hse06_eV": 0.52, "gap_at_face_eV": 0.4, "empty_surface_states_below_conduction_bottom_eV": 1.6, "tensile_surface_stress_averaged_over_directions_N_per_m": 0.5, "outer_atoms_move_out_from_slab_middle_A": {"N": -0.32}}, "structure": {"origin_choice": 2, "cell": {"a": 8.894}, "sites": [["Cs", "8a", 0.125, 0.125, 0.125], ["Nb", "8b", 0.375, 0.375, 0.375], ["N", "16d", 0.5, 0.5, 0.5]], "relaxed_in": "r²SCAN", "starting_structure": "a calculated one from the Materials Project", "slab": {"atoms": 48, "thickness_A": 18.9, "surface_cell": {"a": 6.29, "b": 8.89, "gamma": 90.0}}}, "ground_state": {"method": "r²SCAN", "program": "dft", "energy_above_hull_meV_per_atom": 9, "magnetic_order": "none"}, "notes_on_the_results": {"notes": ["Relaxing moves Cs atoms by up to 2.1 Å, so the values are of a face that has rearranged, and may no longer end as it was cut.", "The remaining notes are on the crystal's structure and ground state.", "The crystal lies 9 meV per atom above another structure of this formula, one from the Materials Project in space group Pbca."]}, "run_times": {"this_property": ["The learned potential PET-OMat, first guess at the structure, which DFT may not use (8 atoms): 10 s on 4 vCPUs (AMD EPYC).", "The learned potential PET-OMat, screening and relaxations of candidate slabs, 3 runs (at most 128 atoms): from 1.7 min (1 face) to 7.5 min (8 faces) on 16 vCPUs, summing to 11 min.", "r²SCAN single point, 4 runs: from 14 s (8 atoms, 80 k-points) to 64 s (32 atoms, 16 k-points, cell with vacuum) on 4 vCPUs (Intel Xeon), summing to 2.8 min.", "r²SCAN single point, 5 runs (cell with vacuum): from 29 s (40 atoms, 16 k-points) to 47 s (32 atoms, 81 k-points) on 16 vCPUs (Intel Xeon), summing to 3.4 min.", "r²SCAN single point, 5 runs: from 4 s (8 atoms, 96 k-points) to 88 s (48 atoms, 15 k-points, cell with vacuum) on 4 vCPUs (Intel Xeon), summing to 2.6 min.", "r²SCAN relaxation in a fixed cell (48 atoms, 6 k-points, cell with vacuum, 9 steps): 79 s on 4 vCPUs (Intel Xeon 6975P-C).", "r²SCAN relaxation in a fixed cell, 5 runs (cell with vacuum): from 14 s (24 atoms, 9 k-points, 7 steps) to 2.1 min (64 atoms, 12 k-points, 11 steps) on 16 vCPUs (Intel Xeon), summing to 4.8 min.", "r²SCAN single point with band energies, 3 runs (cell with vacuum): from 64 s (40 atoms, 16 k-points, bands at 16 k-points) to 95 s (64 atoms, 15 k-points, bands at 14 k-points) on 16 vCPUs (Intel Xeon), summing to 4.0 min.", "r²SCAN single point with band energies (8 atoms, 4×4×4 k-mesh, bands at 1 k-point): 7 s on 4 vCPUs (Intel Xeon).", "HSE06 single point (8 atoms, 4×4×4 k-mesh): 7 s on 16 vCPUs (AMD EPYC).", "HSE06 single point (32 atoms, 6 k-points, cell with vacuum): 3.0 min on 16 vCPUs (Intel Xeon).", "Together these used 7.6 vCPU-hours.", "These runs were for 4 cuts of its faces together."]}}